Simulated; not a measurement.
{"formula": "W3RuIr2", "space_group": "P4/mmm", "property": "Mössbauer parameters", "of": {"nucleus": "99Ru"}, "method": {"name": "r²SCAN", "program": "dft", "known_error": "In our tests its isomer shifts missed 11 measured ones by 0.06 mm/s on average, of a range of 1.9."}, "notes": ["The parameters are for atoms at rest. Velocities are for the γ ray of 89.4 keV. The coupling is eQVzz, for the excited level's tabulated quadrupole moment Q of +231 mb (Stone, IAEA, INDC(NDS)-0833, 2021).", "The isomer shift is against Ru metal, from the density at the nucleus by a straight line that is fitted to the measured shifts of 11 sites. Four of those are complex ions, which we calculated in salts of our own choice. We haven't compared this nucleus's calculated couplings with measured ones.", "Spin–orbit coupling is left out, which can move the gradients at and beside W and Ir. In our tests it moved some heavy elements' by next to nothing, and Bi's in Bi₂Se₃ by over half."], "structure": {"cell": {"a": 2.766, "c": 11.639}, "sites": [["W", "1a", 0, 0, 0], ["W", "2g", 0, 0, 0.336], ["Ru", "1d", 0.5, 0.5, 0.5], ["Ir", "2h", 0.5, 0.5, 0.166]], "relaxed_in": "r²SCAN", "starting_structure": "a calculated one from the Alexandria database"}, "values": {"sites": {"Ru": {"isomer_shift_mm_per_s": 0.05, "quadrupole_coupling_mm_per_s": -0.02, "Vzz_1e21_V_per_m2": -0.2, "asymmetry": 0, "Vzz_axis": "along c"}}}, "ground_state": {"method": "r²SCAN", "program": "dft", "energy_above_hull_meV_per_atom": 70, "magnetic_order": "none"}, "notes_on_the_results": {"notes": ["By Löwdin's projections, Ru's d orbitals hold 7.25 electrons, and dxy + dx²−y² − (dxz + dyz)/2 − dz² is +0.02, with z along the axis of Vzz. These counts move charge from anions to cations, so they compare only between sites with like neighbours, and to about 0.03 electron. A positive imbalance makes Vzz more positive, but uneven p orbitals, which aren't counted, often outweigh it."]}, "run_times": {"this_property": ["r²SCAN single point with electric field gradients (6 atoms, 4,410 k-points): 11 s on 16 vCPUs (AMD EPYC).", "r²SCAN single point with electric field gradients (6 atoms, 2,048 k-points): 26 s on 4 vCPUs (Intel Xeon).", "r²SCAN single point (6 atoms, 972 k-points): 23 s on 4 vCPUs (AMD EPYC).", "Together these used 6.2 vCPU-minutes."]}}